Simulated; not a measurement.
{"material": "amorphous La₀.₆B₀.₄O₁.₅ on monolayer WS₂", "family": "amorphous insulators on monolayer channels", "design": {"channel": "WS2", "host": "La", "guest": "B", "share": 0.4, "nitrogen": 0}, "what": "one cell of amorphous La₀.₆B₀.₄O₁.₅", "formula": "La24B16O60", "method": "Quenched from the melt with the learned potential PET-MAD, which also gave the vibrations, and relaxed with its cell in r²SCAN (our DFT code). The gap with vibrations is from one snapshot, so its difference from the gap at rest is noisy. A gap is at Γ. It passes over one filled level for every 20 anions, and up to as many empty ones that are spread over fewer than ten atoms. The optical permittivity is from r²SCAN in VASP.", "check_against_measurements": {"summary": "This method failed its check, against 20 barriers for holes by photoemission on MoS₂ and WS₂ of one or more layers. A change of insulator was 1.31 eV off (root mean square), where 0.5 was allowed and predicting no change gives 1.28. The values were 1.0 eV off, and the worst, one each of TiO₂ and ZnO, 2.5 eV. Three changes of channel on silica were 0.95 eV off, against 0.57. Six conduction edges by internal photoemission were from 0.4 eV too low to 1.4 eV too high. These figures are from before hydrogen was tethered to the anions in the melt. The channel's gap, which the barrier for electrons subtracts, is unchecked, as are the density, the permittivity and the bonds.", "properties": {}}, "caveats": ["By our own rule, a cell is partly crystallised if its cations' strongest Bragg peak is over half a perfect crystal's. Glassy ones have 0.15 to 0.4 of it, and some lie between.", "The hybrid's gaps of these glasses can miss those of real films by about 2 eV either way. Silica's is 9.9 eV against a measured 8.9 (Afanas'ev and Stesmans, 2000)."], "quench_ps": 14.1, "partly_crystallised": false, "density_g_cm3": 5.181, "optical_permittivity_zz": 3.52, "gap_ev": {"r2scan": 4.62, "hse06": 5.76, "dielectric_dependent_pbe0": 6.818, "dielectric_dependent_pbe0_with_vibrations": 6.439}, "cations": {"B": {"anions_around": 3.0, "median_bond_angstrom": 1.377}, "La": {"anions_around": 7.458, "median_bond_angstrom": 2.525}}, "largest_force_left_ev_angstrom": 0.029, "structure_from_learned_potential": {"lattice_angstrom": [[11.238, 0.0, 0.0], [0.0, 11.238, 0.0], [0.0, 0.0, 11.238]], "sites_fractional": [["O", 0.0514, 0.2719, 0.459], ["B", 0.0229, 0.9174, 0.0614], ["La", 0.749, 0.6688, 0.4934], ["O", 0.2544, 0.5239, 0.1226], ["B", 0.7824, 0.0322, 0.8888], ["O", 0.4928, 0.5433, 0.3252], ["La", 0.7498, 0.065, 0.317], ["B", 0.6026, 0.4961, 0.2831], ["O", 0.143, 0.9315, 0.0831], ["La", 0.4227, 0.4314, 0.0521], ["La", 0.9919, 0.7971, 0.7587], ["O", 0.9137, 0.2102, 0.6716], ["O", 0.9661, 0.6335, 0.5813], ["O", 0.1207, 0.9902, 0.7677], ["O", 0.4832, 0.7215, 0.8226], ["La", 0.7595, 0.3567, 0.0304], ["O", 0.5728, 0.2409, 0.3536], ["O", 0.7874, 0.8891, 0.4524], ["La", 0.8968, 0.6629, 0.1493], ["O", 0.9671, 0.3942, 0.8918], ["O", 0.3859, 0.6229, 0.4879], ["B", 0.0077, 0.6458, 0.4672], ["O", 0.9828, 0.8253, 0.9951], ["O", 0.6232, 0.5483, 0.6105], ["O", 0.9699, 0.9788, 0.3895], ["O", 0.6935, 0.4862, 0.3636], ["O", 0.2019, 0.7341, 0.8032], ["O", 0.663, 0.2209, 0.1662], ["O", 0.0791, 0.7069, 0.1976], ["La", 0.0091, 0.1492, 0.8524], ["La", 0.0976, 0.3942, 0.0769], ["La", 0.3184, 0.9215, 0.8024], ["O", 0.618, 0.9818, 0.1944], ["O", 0.896, 0.4509, 0.1537], ["O", 0.3757, 0.4747, 0.855], ["O", 0.5349, 0.0623, 0.5261], ["La", 0.7077, 0.9645, 0.6564], ["O", 0.9012, 0.1832, 0.2186], ["B", 0.4749, 0.7332, 0.9417], ["La", 0.2372, 0.5589, 0.3374], ["O", 0.2373, 0.9802, 0.4732], ["O", 0.6974, 0.3973, 0.8264], ["O", 0.5588, 0.7261, 0.4131], ["La", 0.3449, 0.2634, 0.7975], ["B", 0.9666, 0.5194, 0.8926], ["O", 0.4974, 0.9465, 0.6957], ["La", 0.0146, 0.4125, 0.6583], ["La", 0.8865, 0.3772, 0.3415], ["B", 0.1208, 0.2777, 0.3557], ["O", 0.3091, 0.7358, 0.25], ["La", 0.1997, 0.7121, 0.0368], ["La", 0.49, 0.8224, 0.2258], ["O", 0.1787, 0.1822, 0.3076], ["B", 0.8352, 0.2379, 0.5837], ["O", 0.1129, 0.6998, 0.4423], ["O", 0.7602, 0.7667, 0.6848], ["La", 0.2629, 0.1145, 0.1047], ["La", 0.6838, 0.6115, 0.7952], ["O", 0.3058, 0.3482, 0.4312], ["O", 0.1429, 0.2574, 0.7295], ["O", 0.7921, 0.1394, 0.9488], ["O", 0.9132, 0.579, 0.8028], ["La", 0.1645, 0.8747, 0.3165], ["B", 0.4818, 0.6332, 0.4177], ["O", 0.8228, 0.3594, 0.5555], ["O", 0.8727, 0.9902, 0.8177], ["B", 0.6535, 0.6478, 0.0675], ["O", 0.4065, 0.8151, 0.9982], ["La", 0.5948, 0.3553, 0.5432], ["B", 0.6098, 0.3129, 0.8263], ["La", 0.373, 0.132, 0.3998], ["B", 0.2973, 0.3984, 0.5397], ["B", 0.9647, 0.1198, 0.1383], ["B", 0.9048, 0.9253, 0.4757], ["O", 0.9433, 0.9971, 0.1197], ["O", 0.2022, 0.4723, 0.5724], ["O", 0.0477, 0.1739, 0.0661], ["O", 0.3732, 0.0771, 0.9288], ["B", 0.4633, 0.0379, 0.6219], ["O", 0.1007, 0.3822, 0.2899], ["O", 0.6776, 0.713, 0.1643], ["La", 0.3438, 0.598, 0.7012], ["O", 0.7713, 0.1568, 0.521], ["O", 0.9464, 0.921, 0.5904], ["O", 0.6076, 0.4573, 0.1694], ["O", 0.3901, 0.3891, 0.6202], ["B", 0.5605, 0.2385, 0.2326], ["O", 0.5568, 0.2886, 0.937], ["O", 0.4503, 0.2312, 0.178], ["O", 0.3531, 0.9894, 0.246], ["O", 0.0299, 0.5765, 0.9807], ["La", 0.1017, 0.0822, 0.5706], ["O", 0.3592, 0.0998, 0.6458], ["O", 0.9313, 0.5979, 0.3781], ["La", 0.5695, 0.0831, 0.0187], ["O", 0.5369, 0.6479, 0.0147], ["O", 0.2645, 0.2958, 0.9997], ["O", 0.6758, 0.9735, 0.8799], ["O", 0.5719, 0.2528, 0.7291], ["O", 0.7401, 0.5888, 0.005]]}, "structure_after_r2scan": {"lattice_angstrom": [[11.28, 0.247, -0.014], [0.247, 11.028, -0.155], [-0.014, -0.155, 11.515]], "sites_fractional": [["O", 0.0751, 0.2678, 0.4552], ["B", 0.0217, 0.9234, 0.0582], ["La", 0.7382, 0.6767, 0.4932], ["O", 0.2535, 0.5211, 0.1345], ["B", 0.7808, 0.0369, 0.8848], ["O", 0.4877, 0.5609, 0.3246], ["La", 0.7585, 0.064, 0.321], ["B", 0.5965, 0.5015, 0.2878], ["O", 0.1432, 0.9312, 0.0633], ["La", 0.4217, 0.4245, 0.0575], ["La", 0.9986, 0.8126, 0.7708], ["O", 0.9299, 0.2026, 0.6558], ["O", 0.9536, 0.5626, 0.5091], ["O", 0.1209, 0.9885, 0.78], ["O", 0.5028, 0.7073, 0.841], ["La", 0.7614, 0.3522, 0.0364], ["O", 0.5822, 0.2332, 0.3548], ["O", 0.7905, 0.8943, 0.47], ["La", 0.8871, 0.6772, 0.1309], ["O", 0.9651, 0.3881, 0.9016], ["O", 0.3887, 0.6301, 0.4978], ["B", 0.9864, 0.6416, 0.4233], ["O", 0.9677, 0.8469, 0.9834], ["O", 0.6213, 0.5416, 0.6186], ["O", 0.9626, 0.9853, 0.401], ["O", 0.683, 0.4879, 0.3706], ["O", 0.2111, 0.7334, 0.807], ["O", 0.6685, 0.2164, 0.1691], ["O", 0.0665, 0.7324, 0.177], ["La", 0.0035, 0.1606, 0.8516], ["La", 0.0956, 0.3947, 0.0915], ["La", 0.3247, 0.9159, 0.8108], ["O", 0.6299, 0.9704, 0.2038], ["O", 0.8931, 0.4589, 0.1542], ["O", 0.3728, 0.4731, 0.8647], ["O", 0.511, 0.0774, 0.5352], ["La", 0.694, 0.9692, 0.6596], ["O", 0.9054, 0.1944, 0.23], ["B", 0.4739, 0.7237, 0.954], ["La", 0.2475, 0.5625, 0.3468], ["O", 0.2375, 0.9992, 0.4455], ["O", 0.7038, 0.3806, 0.83], ["O", 0.5504, 0.7406, 0.4205], ["La", 0.3466, 0.2596, 0.8025], ["B", 0.9779, 0.5117, 0.8885], ["O", 0.4866, 0.9298, 0.6779], ["La", 0.0268, 0.4063, 0.6412], ["La", 0.8858, 0.4039, 0.3466], ["B", 0.1258, 0.2913, 0.3501], ["O", 0.2997, 0.7435, 0.2568], ["La", 0.2016, 0.7052, 0.0356], ["La", 0.4849, 0.8173, 0.2256], ["O", 0.1878, 0.2108, 0.2777], ["B", 0.8385, 0.2273, 0.581], ["O", 0.0901, 0.6981, 0.4205], ["O", 0.7673, 0.762, 0.6831], ["La", 0.2597, 0.1096, 0.0934], ["La", 0.7038, 0.5993, 0.788], ["O", 0.3273, 0.3573, 0.4335], ["O", 0.1466, 0.2558, 0.7342], ["O", 0.795, 0.1361, 0.9577], ["O", 0.9385, 0.569, 0.79], ["La", 0.1459, 0.8841, 0.3057], ["B", 0.4777, 0.6457, 0.4239], ["O", 0.8247, 0.346, 0.5438], ["O", 0.8648, 0.004, 0.8017], ["B", 0.6419, 0.6356, 0.0752], ["O", 0.3976, 0.8126, 0.9978], ["La", 0.5985, 0.3381, 0.5504], ["B", 0.6147, 0.3001, 0.8322], ["La", 0.3747, 0.1391, 0.381], ["B", 0.3099, 0.3998, 0.5442], ["B", 0.9651, 0.1274, 0.1471], ["B", 0.9094, 0.9241, 0.4868], ["O", 0.955, 0.9992, 0.1407], ["O", 0.2137, 0.4751, 0.5774], ["O", 0.0358, 0.1771, 0.0649], ["O", 0.3845, 0.0747, 0.9305], ["B", 0.443, 0.0307, 0.6197], ["O", 0.0959, 0.4074, 0.3057], ["O", 0.6731, 0.7018, 0.1691], ["La", 0.3608, 0.5925, 0.7111], ["O", 0.7583, 0.1465, 0.542], ["O", 0.969, 0.9036, 0.5885], ["O", 0.6045, 0.4574, 0.1769], ["O", 0.3965, 0.3794, 0.6277], ["B", 0.568, 0.2379, 0.2362], ["O", 0.5618, 0.2839, 0.9414], ["O", 0.4574, 0.236, 0.1837], ["O", 0.364, 0.9972, 0.226], ["O", 0.0338, 0.5754, 0.9765], ["La", 0.1161, 0.0779, 0.5804], ["O", 0.3354, 0.0838, 0.6571], ["O", 0.8962, 0.6517, 0.3403], ["La", 0.5752, 0.0759, 0.0329], ["O", 0.5189, 0.6439, 0.0414], ["O", 0.2595, 0.2947, 0.999], ["O", 0.6766, 0.9772, 0.879], ["O", 0.5744, 0.2383, 0.7374], ["O", 0.7229, 0.5816, 0.9999]]}, "run_times": ["r²SCAN and HSE06 on the channel in our DFT code, 2 runs (3 to 12 atoms): 22 to 28 s each on 16 vCPUs (AMD EPYC, Intel Xeon).", "melt, quench and vibrations of the glass with PET-MAD, 6 runs (100 atoms): 2,052 to 2,520 s each on 4 vCPUs (AMD EPYC).", "r²SCAN relaxation of the glass in our DFT code, 6 runs (100 atoms): 241 to 827 s each on 16 vCPUs (AMD EPYC).", "levels of the glass in our DFT code, once with HSE06 and twice with dielectric-dependent PBE0, 6 runs (100 atoms): 228 to 467 s each on 16 vCPUs (AMD EPYC).", "melt and quench of the film with PET-MAD, 16 runs (127 atoms): 1,413 to 3,578 s each on 4 vCPUs (AMD EPYC).", "relaxation of the sheet on the film with PET-MAD and D3, 16 runs (163 atoms): 256 to 746 s each on 4 vCPUs (AMD EPYC, Intel Xeon).", "r²SCAN+rVV10 relaxation of the stack in our DFT code, 16 runs (163 atoms): 65 to 200 s each on 16 vCPUs (AMD EPYC)."]}